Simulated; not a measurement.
{"formula": "BaScCo4P4", "space_group": "P4/mmm", "property": "magnetic moments under pressure", "method": {"name": "r²SCAN, from cells of slightly less and more volume with the shape and atoms relaxed, at 0 K", "program": "dft", "known_error": "In our tests of r²SCAN on three strongly magnetic metals, the net moment's fall with pressure was within 12% of the measured one in two of them, but three times too small in YFe₂, and in 29 crystals whose d ln m/d ln V was 1 or more, another meta-GGA found no magnetic order in half, and typically differed by a factor of two in the rest."}, "notes": ["The remaining notes are on the crystal's structure and ground state.", "r²SCAN puts the magnetic metals Cr, Fe and Co too low in energy beside many of their compounds, so one that has been made can seem unstable, most of all where that element is among its competing phases.", "r²SCAN can give a metal moments that are too large, or that the real one lacks, and can choose the wrong order."], "caution": "The crystal's structure or ground state is in some doubt; see the notes after the results.", "values": {"log_moment_slope_with_log_volume": 2.72, "hydrostatic_bulk_modulus_GPa": 110}, "structure": {"cell": {"a": 3.761, "c": 10.761}, "sites": [["Ba", "1a", 0, 0, 0], ["Sc", "1d", 0.5, 0.5, 0.5], ["Co", "4i", 0, 0.5, 0.2914], ["P", "2g", 0, 0, 0.3935], ["P", "2h", 0.5, 0.5, 0.1835]], "relaxed_in": "r²SCAN", "starting_structure": "a calculated one, made by putting other elements into a structure from the Materials Project or the Crystallography Open Database and relaxing it with the learned potential PET-OMat"}, "ground_state": {"method": "r²SCAN", "program": "dft", "energy_above_hull_meV_per_atom": 22, "magnetic_order": "ferromagnetic", "kind_of_order_is_decided_in_this_method": false}, "notes_on_the_results": {"notes": ["With 2% less and more volume (steps of 0.02 in ln V), and the shape and atoms relaxed, in the same magnetic order, the pressure changes by +2.29 and −2.12 GPa, which is a bulk modulus of 110 GPa. Each 1% of volume changes a by 0.32% and c by 0.37%.", "The integral of the spin density's size, which is 0.32 μB per atom, changes by −5.83% when squeezed and by +5.05% when stretched, so d ln m/d ln V is 2.72. The net moment changes by −0.170 and +0.147 μB per formula unit.", "The remaining notes are on the crystal's structure and ground state.", "The magnetic order is undecided, since the lowest states are too close to rank with confidence."]}, "run_times": {"this_property": ["r²SCAN relaxation in a fixed cell, 5 runs (10 atoms, 588 k-points, spin-polarised): from 16 s (1 step) to 28 s (3 steps) on 16 vCPUs (AMD EPYC), summing to 1.8 min."]}}